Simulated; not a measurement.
{"formula": "WCo5Al4", "space_group": "P4/mmm", "property": "Bader charges", "method": {"name": "r²SCAN, with Bader's analysis of the density", "program": "our DFT code", "known_error": "In our tests on over 100 crystals, our DFT code's and VASP's mean charges of an element differed by 0.01 e in the median, and by about 0.3 e at most, in perchlorates, where our DFT code's match a calculation with all the electrons."}, "notes": ["Sites are numbered by element in the order of the structure's list, and are given only where an element's atoms differ by 0.05 e or more.", "A Bader charge is not an oxidation state: in a salt it's usually smaller, and in an alloy it also counts how the atoms share the space.", "Our own script averages the atoms' charges, and gives any maximum of the density on a bond between two like atoms of a non-metal or metalloid to those atoms.", "Electrons between the atoms, as in an electride, count as an atom's unless the density has a maximum there.", "The values leave out spin–orbit coupling.", "The remaining notes are on the crystal's structure and ground state.", "r²SCAN puts the magnetic metals Cr, Fe and Co too low in energy beside many of their compounds, so one that has been made can seem unstable, most of all where that element is among its competing phases.", "r²SCAN can give a metal moments that are too large, or that the real one lacks, and can choose the wrong order."], "values": {"mean_charges_e": {"W": 0.42, "Co": -1.69, "Al": 2.0}, "charges_of_unlike_sites_e": {"Co1": -2.04, "Co2": -1.09, "Co3": -2.11, "Al1": 1.96, "Al2": 2.05}, "mean_basin_volumes_Å3": {"W": 14.8, "Co": 16.6, "Al": 5.0}}, "structure": {"cell": {"a": 2.795, "c": 15.094}, "sites": [["W", "1a", 0, 0, 0], ["Co", "1d", 0.5, 0.5, 0.5], ["Co", "2h", 0.5, 0.5, 0.113], ["Co", "2h", 0.5, 0.5, 0.3087], ["Al", "2g", 0, 0, 0.2131], ["Al", "2g", 0, 0, 0.4043]], "relaxed_in": "r²SCAN", "starting_structure": "a calculated one from the Alexandria database"}, "ground_state": {"method": "r²SCAN", "program": "our DFT code", "energy_above_hull_meV_per_atom": 29, "magnetic_order": "antiferromagnetic"}, "run_times": {"this_property": ["Our DFT code, r²SCAN single point with Bader charges (20 atoms, 400 k-points, spin-polarised): 41 s on 16 vCPUs (AMD EPYC)."]}}